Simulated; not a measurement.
{"formula": "PbZrF6", "space_group": "Cmme", "property": "dielectric response", "method": {"name": "r²SCAN perturbation theory, at 0 K", "program": "dft", "known_error": "In our tests of r²SCAN on salts of Pb or Bi, without spin–orbit coupling, the static permittivity was typically 17% from the measured one and up to 68% (12 crystals), and no electronic permittivity under 10 was compared with a measurement."}, "notes": ["The indices and the reflectance, at normal incidence, hold well below the gap and above the vibrations, and the polarisability is by Clausius and Mossotti's relation. A single permittivity is a mean over directions, and the single index and the reflectance follow from the mean electronic permittivity. The principal indices are listed lowest first, and the birefringence is their spread.", "Tensors have x along a and y in the plane of a and b, and a Born tensor is that of the atom at its site's listed position, with a row for each direction of the field. An element's sites are numbered in the structure's order.", "The listed frequencies are harmonic, at Γ and transverse, with each degenerate set given once, and a negative one is imaginary. Stability away from Γ wasn't calculated.", "The remaining notes are on the crystal's structure and ground state.", "The gap of a halide in r²SCAN is typically 25 to 35% too narrow, by our tests.", "With spin–orbit coupling a gap in r²SCAN is usually too narrow, so it needn't be nearer the real one than the gap without."], "caution": "Some of these results are doubtful; see the notes after them.", "values": {"static_permittivity": 18.2, "electronic_permittivity": 2.89, "ionic_permittivity": 15.4, "refractive_index": 1.7, "principal_refractive_indices": [1.692, 1.698, 1.714], "birefringence": 0.022, "reflectance_below_the_gap": 0.067, "electronic_polarisability_Å3_per_formula_unit": 10.4, "static_permittivity_tensor": [[21.7, 0, 0], [0, 18.4, 0], [0, 0, 14.6]], "electronic_permittivity_tensor": [[2.88, 0, 0], [0, 2.94, 0], [0, 0, 2.86]], "born_charges_e": [{"site": "Pb", "mean": 3.37, "tensor": [[3.13, 0, 0], [0, 3.63, 0], [0, 0, 3.34]]}, {"site": "Zr", "mean": 5.11, "tensor": [[4.99, 0, 0], [0, 5.25, 0], [0, 0, 5.09]]}, {"site": "F1", "mean": -1.36, "tensor": [[-1.77, 0, 0], [0, -1.22, -0.56], [0, -0.59, -1.11]]}, {"site": "F2", "mean": -1.44, "tensor": [[-1.14, 0.32, -0.38], [0.39, -1.61, 0.99], [-0.36, 0.97, -1.55]]}], "infrared_active_frequencies_cm-1": [64, 94, 95, 126, 149, 151, 183, 188, 192, 298, 301, 323, 349, 379, 432, 438, 455], "permittivity_that_each_adds": [3.68, 2.42, 3.98, 0.06, 0.6, 0.23, 2.2, 0.02, 0.05, 0.07, 0.05, 0.17, 0.34, 0.24, 0.7, 0.09, 0.47], "other_optical_frequencies_cm-1": [-28, 55, 57, 67, 82, 135, 156, 162, 168, 185, 190, 207, 217, 218, 220, 247, 282, 304, 334, 355, 376, 416, 417, 441, 448, 452, 556, 558], "highest_polar_longitudinal_frequency_cm-1": 596}, "structure": {"cell": {"a": 7.542, "b": 11.221, "c": 5.334}, "sites": [["Pb", "4g", 0, 0.25, 0.4686], ["Zr", "4a", 0.25, 0, 0], ["F", "8m", 0, 0.0701, 0.1616], ["F", "16o", 0.1871, 0.1281, 0.7441]], "relaxed_in": "r²SCAN", "starting_structure": "a calculated one from the Materials Project"}, "ground_state": {"method": "r²SCAN", "program": "dft", "energy_above_hull_meV_per_atom": 0, "magnetic_order": "none"}, "notes_on_the_results": {"notes": ["Of the 15.4 that the ions add to the mean permittivity, 3.98 comes from the vibration at 95 cm⁻¹ (kinetic energy 48% F and 44% Pb), 3.68 from that at 64 cm⁻¹ (48% Pb, 33% F and 19% Zr) and 2.42 from that at 94 cm⁻¹ (53% F and 39% Pb).", "The lowest optical vibration's kinetic energy is 100% F, and the highest one's 100% F.", "The lowest frequency is too near zero to tell whether the crystal would distort, since for such a vibration a real one under 29 cm⁻¹ can't be told from an imaginary one.", "By site, the lowest vibration's kinetic energy is 85% F2 and 15% F1.", "The structure's symmetry forbids piezoelectricity."]}, "run_times": {"this_property": ["r²SCAN DFPT Γ-point phonons, permittivity and Born charges with their ground state (16 atoms, 54 k-points, further k-points of its own for the field's response): 28 s on 16 vCPUs (AMD EPYC)."]}}